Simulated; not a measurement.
{"formula": "Zr5Al3C", "space_group": "P6_3/mcm", "property": "lattice thermal conductivity", "of": {"temperature_K": 600}, "method": {"name": "the phonons' Boltzmann equation by relaxation times, with three-phonon and isotope scattering but none by electrons, and wave-like tunnelling between branches, on forces from r²SCAN", "program": "The DFT code and phono3py 4.13, with our own scripts for the force constants", "known_error": "In our tests near 300 K, some in PBEsol, crystals that were too anharmonic for this method or had imaginary modes came out at 0.3 to 4 times the measured value."}, "notes": ["The crystal is taken as perfectly ordered, and any mixing of its elements on one kind of site, as in a solid solution, would usually lower the conductivity, and greatly if their masses differ widely.", "In r²SCAN the crystal has no gap, or one of under 0.1 eV. Heat that electrons carry, which is most of a good metal's, is left out, and so is their scattering of phonons. In our test, InAs, InSb and black phosphorus, whose calculated gaps are under 0.1 eV, came within 13% of their measured conductivities. Cu, TiC and θ-TaN came within 15% of the lattice's part in published calculations that have that scattering, but W was 4 times as high. Al was about 2 to 3.5 times as high as published even without it. TiN, HfN, TaC and NbC, which were checked for their high values, were 4 to 9 times as high as published lattice parts.", "The supercells' electrons are smeared by 0.2 eV, which weakens any anomaly that comes from the Fermi surface."], "caution": "Some of these results are doubtful; see the notes after them.", "structure": {"cell": {"a": 8.317, "c": 5.628}, "sites": [["Zr", "4d", "1/3", "2/3", 0], ["Zr", "6g", 0.223, 0, 0.25], ["Al", "6g", 0.5992, 0, 0.25], ["C", "2b", 0, 0, 0]], "relaxed_in": "r²SCAN", "starting_structure": "a calculated one from the Materials Project"}, "values": {"conductivity_W_per_m_K": null}, "ground_state": {"method": "r²SCAN", "program": "dft", "energy_above_hull_meV_per_atom": 61, "magnetic_order": "none"}, "notes_on_the_results": {"notes": ["The conductivity isn't settled, since the fitted force constants give imaginary phonons, among them one of 18i cm⁻¹ at K (in the Brillouin zone of P6_3/mcm), with 72% of its kinetic energy on Zr and 27% on Al, so the crystal may be unstable at 0 K in this method, though the error from the fit or the k-points can be as large in a soft mode.", "With the imaginary modes simply left out, phono3py gives 1.4 W/(m K) at 600 K, as a mean over directions, with principal values from 1.0 to 2.2. That is by relaxation times and tunnelling, and without four-phonon scattering. It may be far off, and counts as no value. In our test in DFT, five real crystals with modes of up to 110i cm⁻¹ came out at 0.3 to 1.9 times their measured conductivities.", "Its harmonic spectrum, by frozen waves, leaves it unsettled whether any mode is imaginary. The lowest came out at 7i cm⁻¹ at L."]}, "run_times": {"this_property": ["Drawing of randomly displaced supercells: 1 s on 4 vCPUs (AMD EPYC).", "r²SCAN single point, 56 runs: from 16 s (54 atoms, 18 k-points) to 1.7 min (90 atoms, 36 k-points) on 16 vCPUs (AMD EPYC), summing to 39 min.", "phono3py, harmonic phonons, after a fit of force constants to given forces (18 atoms, 441 q-points): 26 s on 16 vCPUs (Intel Xeon).", "phono3py, phonon Boltzmann transport by relaxation times with three-phonon scattering, after a fit of force constants to given forces (18 atoms, 441 q-points): 77 s on 16 vCPUs (Intel Xeon).", "Together these used 11 vCPU-hours."]}}